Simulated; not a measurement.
{"formula": "Zr5Co2Ir", "space_group": "I4/mcm", "property": "Mössbauer parameters", "of": {"nucleus": "193Ir"}, "method": {"name": "r²SCAN", "program": "dft", "known_error": "These runs use's own PAW data, which differ from the ground state's."}, "notes": ["Spin–orbit coupling is left out, which can move the gradients at and beside Ir. In our tests it moved some heavy elements' by next to nothing, and Bi's in Bi₂Se₃ by over half.", "The remaining notes are on the crystal's structure and ground state.", "r²SCAN puts the magnetic metals Cr, Fe and Co too low in energy beside many of their compounds, so one that has been made can seem unstable, most of all where that element is among its competing phases."], "values": {"sites": {"Ir": {"isomer_shift_mm_per_s": 2.48, "quadrupole_splitting_mm_per_s": -1.06, "Vzz_1e21_V_per_m2": -6.9, "asymmetry": 0, "Vzz_axis": "along c"}}}, "structure": {"cell": {"a": 6.596, "c": 13.544}, "sites": [["Zr", "4c", 0, 0, 0], ["Zr", "16l", 0.1697, 0.6697, 0.1453], ["Co", "8h", 0.3705, 0.8705, 0], ["Ir", "4a", 0, 0, 0.25]], "relaxed_in": "r²SCAN", "starting_structure": "a calculated one from the Alexandria database"}, "ground_state": {"method": "r²SCAN", "program": "dft", "energy_above_hull_meV_per_atom": 66, "magnetic_order": "none"}, "notes_on_the_results": {"notes": ["The parameters are for atoms at rest. Velocities are for the γ ray of 73 keV. The splitting has the sign of eQVzz, for the ground level's tabulated quadrupole moment Q of +751 mb (Stone, IAEA, INDC(NDS)-0833, 2021).", "By Löwdin's projections in the DFT code, Ir's d orbitals hold 7.96 electrons, and dxy + dx²−y² − (dxz + dyz)/2 − dz² is +0.02, with z along the axis of Vzz. These counts move charge from anions to cations, so they compare only between sites with like neighbours, and to about 0.03 electron. A positive imbalance makes Vzz more positive, but uneven p orbitals, which aren't counted, often outweigh it.", "The isomer shift is against Ir metal, from the density at the nucleus by a straight line that is fitted to the measured shifts of 7 sites. So few sites make the known error itself unsure, and five of them are complex ions, which we calculated in salts of our own choice."]}, "run_times": {"this_property": ["r²SCAN single point with electric field gradients (16 atoms, 800 k-points): 53 s on 4 vCPUs (Intel Xeon).", "r²SCAN single point with electric field gradients on a coarser k-mesh as a check (16 atoms, 392 k-points): 56 s on 4 vCPUs (Intel Xeon).", "r²SCAN single point (16 atoms, 392 k-points): 17 s on 16 vCPUs (AMD EPYC).", "Together these used 12 vCPU-minutes."]}}